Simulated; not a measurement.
{"formula": "Cs3TlZn2Br8", "space_group": "P-3m1", "property": "spin–orbit splittings at the band edges", "method": {"name": "r²SCAN with spin–orbit coupling", "program": "dft", "known_error": "In our tests on 11 semiconductors with no atom heavier than tellurium, r²SCAN's split-off energies were typically 5% under the measured ones (in Carrier and Wei, arXiv:cond-mat/0403409), while its gaps are usually too narrow, and its spin splittings have had only one test against measurement (Sakano et al., arXiv:1205.3005)."}, "notes": ["The bands, and so the gap, were made self-consistent with spin–orbit coupling, with no atom moved.", "The crystal has an inversion, which with time reversal keeps every level twofold, so no band's spins are split.", "The remaining notes are on the crystal's structure and ground state.", "Without spin–orbit coupling, the gap in r²SCAN+rVV10 of a halide of Tl or Pb is typically about 10% too narrow.", "With spin–orbit coupling a gap in r²SCAN+rVV10 is usually too narrow, so it needn't be nearer the real one than the gap without."], "structure": {"cell": {"a": 7.791, "c": 10.099}, "sites": [["Cs", "1a", 0, 0, 0], ["Cs", "2d", "1/3", "2/3", 0.3831], ["Tl", "1b", 0, 0, 0.5], ["Zn", "2d", "1/3", "2/3", 0.8098], ["Br", "2d", "1/3", "2/3", 0.0408], ["Br", "6i", 0.1714, 0.8286, 0.7069]], "relaxed_in": "r²SCAN+rVV10", "starting_structure": "a calculated one from the Alexandria database"}, "values": {"r²SCAN_gap_without_the_coupling_eV": 3.65, "r²SCAN_gap_with_the_coupling_eV": 3.4, "valence_top_at": "K", "conduction_bottom_at": "A", "valence_spin_splitting_meV": 0, "valence_spin_splitting_coefficient_α_eV_Å": 0, "conduction_spin_splitting_meV": 0, "conduction_spin_splitting_coefficient_α_eV_Å": 0}, "ground_state": {"method": "r²SCAN+rVV10", "program": "dft", "energy_above_hull_meV_per_atom": 49, "magnetic_order": "none"}, "notes_on_the_results": {"notes": ["Without the coupling, the conduction edge at A has three levels within 903 meV. With it, the second pair of levels there lies 897 meV higher than the first, and the third 1.35 eV higher. The closest fit to one threefold level has a split-off energy of 778 meV. That doesn't count as a value, since levels so far apart may be unrelated, and fit by chance.", "Without the coupling, the valence edge isn't a threefold level that lies clear of the other bands, so it gets no split-off energy."]}, "run_times": {"this_property": ["r²SCAN single point, 2 runs (14 atoms): 11 s (18 k-points) and 22 s (100 k-points) on 4 vCPUs (Intel Xeon).", "r²SCAN single point with band energies (14 atoms, 18 k-points, bands at 30 k-points): 12 s on 16 vCPUs (Intel Xeon).", "r²SCAN single point with band energies, 2 runs (14 atoms, 18 k-points): 23 s (bands at 21 k-points) and 25 s (bands at 27 k-points) on 4 vCPUs (Intel Xeon).", "r²SCAN+SOC single point with band energies (14 atoms, 18 k-points, with a search for the band edges over many further k-points): 17 s on 16 vCPUs (Intel Xeon).", "Together these used 13 vCPU-minutes."]}}